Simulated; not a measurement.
{"formula": "CdS0.636Se0.364", "space_group": "P6_3mc", "property": "random alloy", "of": {"alloy": "CdS1-xSex", "x": 0.364}, "method": {"name": "r²SCAN+rVV10 on a special quasirandom cell of 88 atoms, at 0 K and without the entropy of mixing; the gap is HSE06's without spin–orbit coupling, self-consistent on one k-point, plus what a dense mesh adds in the end members, and with degenerate band edges averaged", "program": "The DFT code, and icet 4.0 for the arrangement", "known_error": "In our tests on 14 alloys of tetrahedral semiconductors, the gap (with spin–orbit coupling, where that was calculated) was on average 0.2 eV narrower than the measured one (mostly at low temperature); outside the nitrides the bowing was on average 0.1 eV off, and usually too small; and six alloys' interaction parameters lay on average 0.03 eV from those fitted to phase diagrams, usually above."}, "notes": ["The distances are means over each shared site's 4 nearest atoms.", "The formation energy is relative to hcp Cd, orthorhombic S₈ and trigonal Se.", "Our list of phases has no other structure of this formula, so none was compared."], "values": {"band_gap_eV": 1.95, "band_gap_with_spin_orbit_eV": 1.89, "gap_type": "direct", "valence_top_at": "Γ", "conduction_bottom_at": "Γ", "bowing_at_this_x_eV": 0.22, "bowing_with_spin_orbit_eV": 0.31, "end_members_gaps_in_this_structure_eV": {"CdS": 2.23, "CdSe": 1.58}, "mixing_energy_meV_per_atom": 3.5, "interaction_parameter_eV_per_shared_site": 0.03, "formation_energy_eV_per_atom": -0.761, "density_g_per_cm3": 5.12, "volume_Å3_per_atom": 26.21, "volume_above_vegards_law_percent": -0.1, "mean_nearest_neighbour_distances_Å": {"Cd–S": 2.54, "Cd–Se": 2.63}}, "structure": {"cell": {"a": 4.204, "c": 6.848}, "sites": [["Cd", "2b", "1/3", "2/3", 0], [{"S": 0.636, "Se": 0.364}, "2b", "1/3", "2/3", 0.3763]], "relaxed_in": "r²SCAN+rVV10", "starting_structure": "one between the relaxed CdS and CdSe, both begun in the structure of CdS, which is a measured one from the Crystallography Open Database"}, "ground_state": {"method": "r²SCAN+rVV10", "program": "dft", "energy_above_hull_meV_per_atom": 4}, "notes_on_the_results": {"notes": ["The gap with spin–orbit coupling is HSE06's, less the 0.06 eV that the coupling takes from r²SCAN+rVV10's gap in this cell.", "The structure is the supercell's average, in CdS's symmetry, and the atoms lie up to 0.16 Å from its sites. A learned potential took the relaxation's first steps, and DFT finished it."]}, "run_times": {"this_property": ["r²SCAN+rVV10 single point, 6 runs (4 atoms): from 6 s (486 k-points) to 24 s (176 k-points) on 4 vCPUs, summing to 82 s.", "r²SCAN+rVV10 relaxation, 2 runs (4 atoms, 4 steps): 13 s (108 k-points) and 16 s (144 k-points) on 4 vCPUs.", "r²SCAN+rVV10 relaxation (88 atoms, 2×2×2 k-mesh, 4 steps): 15 min on 16 vCPUs (Intel Xeon).", "r²SCAN+rVV10 single point with band energies, 6 runs (4 atoms): from 4 s (108 k-points, bands at 3 k-points) to 14 s (22 k-points, bands at 1 k-point) on 4 vCPUs, summing to 53 s.", "r²SCAN+rVV10 single point with band energies (88 atoms, 1 k-point, bands at 1 k-point): 68 s on 16 vCPUs (AMD EPYC).", "The learned potential PET-MAD, first guess at the structure, which DFT may not use (4 atoms): 13 s on 4 vCPUs (AMD EPYC).", "The learned potential PET-MAD, relaxations of the shaken end members, with the choice of their supercell (88 atoms): 45 s on 4 vCPUs (AMD EPYC).", "HSE06 single point with band energies, 4 runs (4 atoms, bands at 1 k-point): from 12 s (144 k-points) to 32 s (22 k-points) on 16 vCPUs (AMD EPYC), summing to 75 s.", "icet and the learned potential PET-MAD, search for a special quasirandom structure, and its relaxation to start DFT from (88 atoms): 35 s on 4 vCPUs (AMD EPYC).", "r²SCAN+rVV10+SOC single point with band energies, 2 runs (4 atoms, 22 k-points, bands at 1 k-point): 29 to 38 s each on 4 vCPUs (Intel Xeon).", "r²SCAN+rVV10+SOC single point with band energies (88 atoms, 1 k-point, bands at 1 k-point): 47 min on 16 vCPUs (AMD EPYC).", "HSE06 single point with unfolded bands (88 atoms, 1 k-point, bands at 1 k-point): 20 min on 32 vCPUs (Intel Xeon).", "Together these used 28 vCPU-hours.", "Its runs, timed or not, include those on its pure end members."]}}